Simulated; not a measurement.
{"formula": "HgSb4S8", "space_group": "C2/c", "property": "the electronic and static permittivities, Born charges and optical vibrations at Γ", "method": {"name": "the dielectric response, starting from the crystal as relaxed in PBE0", "program": "our DFT code", "run_in": "PBE0", "by_quantity": ["birefringence: PBE0, of the electrons alone, at long wavelengths; in size", "refractive index: PBE0, of the electrons alone, at long wavelengths"], "in_general": "Perturbation theory gives the electronic permittivity and, except in most magnets, the Born charges. Where it can't take the ground state's functional, another stands in. Harmonic vibrations give the ions' part. Against measurements, r²SCAN's electronic permittivity was typically 5% off (HSE06's 2%), at worst 31% high or 66% low, and the top frequency 3%. Across 120 crystals, r²SCAN's static permittivity was typically 4% off below 20, and 21% above. Our DFT code gives the electrons' response and force constants. A repeat uses VASP. Our own scripts take slopes where runs give only forces or Berry phases, impose symmetry and sum rules, find the modes, and apply Gonze and Lee's formulas.", "caveats": ["Those differ slightly, which adds to the error of any difference between the runs, and can by itself fail a check."]}, "caution": "Some of these results are doubtful; see the notes after them.", "values": {"electronic_permittivity": 6.92, "static_permittivity": null, "refractive_index": 2.63, "birefringence": 0.371, "lowest_optical_vibration_at_Γ_in_cm⁻¹": null, "highest_vibration_at_Γ_without_the_longitudinal_shift_in_cm⁻¹": null, "highest_vibration_at_Γ_with_the_longitudinal_shift_in_cm⁻¹": null}, "structure": {"cell": {"a": 22.231, "b": 4.189, "c": 30.355, "beta": 103.35}, "sites": [["Hg", "4a", 0, 0, 0], ["Hg", "4e", 0, 0.5052, 0.25], ["Sb", "8f", 0.0697, 0.1154, 0.8684], ["Sb", "8f", 0.0708, 0.3857, 0.1179], ["Sb", "8f", 0.2165, 0.4087, 0.0434], ["Sb", "8f", 0.2173, 0.1473, 0.792], ["S", "8f", 0.0381, 0.0199, 0.6707], ["S", "8f", 0.0367, 0.4815, 0.4214], ["S", "8f", 0.09, -0.0075, 0.5584], ["S", "8f", 0.0885, 0.4992, 0.3095], ["S", "8f", 0.1845, 0.4524, 0.2297], ["S", "8f", 0.1852, 0.0241, 0.9797], ["S", "8f", 0.2233, 0.0274, 0.6485], ["S", "8f", 0.2234, 0.481, 0.8986]], "relaxed_in": "PBE0", "starting_structure": "a measured one from the Crystallography Open Database"}, "notes_on_the_results": {"notes": ["Our DFT code calculated the response to a field by perturbation theory in PBE0, for the relaxed crystal. The field's k-mesh was a little too coarse. So the response is corrected by two thirds of the change that r²SCAN shows from that mesh to a converged one, since HSE06's electronic permittivity changed by about that share in our tests. Uncorrected, its mean is 6.84.", "Electronic permittivity ε∞, with the ions held: 7.30 along b, and from 5.77 to 7.69 in the plane of a and c, with a mean of 6.92. Well below the gap and above the vibrations, the mean gives a refractive index of 2.630, and the birefringence is 0.371. Light that passes straight through the layers has indices of 2.701 and 2.762, which differ by 0.061.", "Born charges in e, as means over directions, with their range over an element's sites: Hg +1.53 to +1.57, Sb +3.28 to +3.50, S −2.19 to −1.31.", "The run for the vibrations at Γ was stopped at our time limit, so neither they nor the static permittivity are given."], "on_the_method": {"caveats": ["Our DFT code calculated the response to a field by perturbation theory in PBE0, for the relaxed crystal. The field's k-mesh was a little too coarse. So the response is corrected by two thirds of the change that r²SCAN shows from that mesh to a converged one, since HSE06's electronic permittivity changed by about that share in our tests."]}}, "run_times": {"this_calculation": ["Our DFT code, PBE0 DFPT Γ-point phonons with their ground state, unfinished (52 atoms, 12 k-points): 13 h on 32 vCPUs (AMD EPYC).", "Our DFT code, PBE0 single point (52 atoms, 12 k-points): 3.7 min on 16 vCPUs (Intel Xeon).", "Our DFT code, PBE0 DFPT permittivity and Born charges with their ground state (52 atoms, 12 k-points): 9.4 h on 32 vCPUs (AMD EPYC).", "Our DFT code, r²SCAN DFPT permittivity and Born charges with their ground state (52 atoms, 12 k-points): 31 min on 16 vCPUs (Intel Xeon).", "Our DFT code, r²SCAN DFPT permittivity and Born charges with their ground state (52 atoms, 20 k-points, further k-points of its own for the field's response): 3.0 min on 16 vCPUs (AMD EPYC).", "Together these used 719 vCPU-hours."]}}